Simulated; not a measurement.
{"formula": "CrPd5Au6", "space_group": "Immm", "property": "band gap", "method": {"name": "HSE06, without phonons or spin–orbit coupling", "program": "dft", "known_error": "In our tests HSE06 closed several narrow gaps, of up to 0.3 eV, and an optical one of 0.75 eV. A zero can also be false where the real crystal has a lower symmetry."}, "notes": ["The remaining notes are on the crystal's structure and ground state.", "r²SCAN puts the magnetic metals Cr, Fe and Co too low in energy beside many of their compounds, so one that has been made can seem unstable, most of all where that element is among its competing phases.", "r²SCAN can give a metal moments that are too large, or that the real one lacks, and can choose the wrong order."], "values": {"band_gap_eV": 0.0}, "structure": {"cell": {"a": 4.038, "b": 7.922, "c": 12.128}, "sites": [["Cr", "2a", 0, 0, 0], ["Pd", "2d", 0.5, 0, 0.5], ["Pd", "4i", 0, 0, 0.3322], ["Pd", "4j", 0.5, 0, 0.162], ["Au", "4h", 0, 0.2486, 0.5], ["Au", "8l", 0, 0.2506, 0.1667]], "relaxed_in": "r²SCAN", "starting_structure": "a calculated one from the Alexandria database"}, "ground_state": {"method": "r²SCAN", "program": "dft", "energy_above_hull_meV_per_atom": 11, "band_gap_eV": 0.0, "band_gap_with_spin_orbit_eV": 0.0, "magnetic_order": "antiferromagnetic"}, "run_times": {"this_property": ["HSE06 single point with band energies (24 atoms, 45 k-points, bands at 14 k-points, spin-polarised): 2.5 min on 32 vCPUs (AMD EPYC).", "HSE06 single point (24 atoms, 45 k-points, spin-polarised): 7.6 min on 16 vCPUs (Intel Xeon).", "Together these used 3.4 vCPU-hours."]}}